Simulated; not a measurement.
{"material": "amorphous SiO₂/largely crystalline HfO₂ with an oxide layer of 50% Dy and 50% La", "family": "dipole layers between amorphous silica and largely crystalline hafnia", "design": {"dopant": "La", "codopant": "Dy", "share": 50}, "added_cations_1e14_per_cm2": {"Dy": 3.63, "La": 3.63}, "method": "Learned potentials made this structure. NEP89 quenched the two films, and PET-MAD relaxed them, and then, with every mass set to 25 u, melted the middle of the stack at 5000 K, held it at 3200 K for 4.5 ps, cooled it to 1400 K in 9 ps and then to 100 K, and relaxed it. r²SCAN in our DFT code at 500 eV (PAW, Γ point, dipole correction) then relaxed it for up to 12 steps, towards 0.12 eV/Å. Atoms tagged 0 stayed where the potentials put them, and those tagged 2 moved as one body. The undoped stacks' and crystalline oxides' values were calculated beforehand in our DFT code, with the same PAW files. A threshold shift is the vacuum step of a blank, which is the same stack with a layer of HfO₂, less this stack's. The learned potential is poor for open 4f shells, so it melted Y in place of Dy, and only the DFT relaxation tells the two apart. There Dy is trivalent, with its 4f electrons held in the core, so their levels are left out of the gap.", "check_against_measurements": "This method missed its check: for six elements, differences between mean shifts were 0.32 V off, where 0.25 was allowed and predicting no change gives 0.44. That supports a large change's direction, and not its size. The other quantities are unchecked. Measured with Dy alone, in other stacks: about −0.25 V from a 1 nm cap, of which an unknown share reached the interface (Van Elshocht et al., Journal of Vacuum Science and Technology B 27, 209, 2009).", "limits": "There is no silicon channel, gate metal or fixed charge, and the layer was put at the interface by hand. The potentials have no explicit long-range electrostatics. PET-MAD's energies favour large dipoles more than r²SCAN's do, so it probably exaggerates differences between layers. The slab's free faces can set its gap. The melt's height is fixed by an assumed volume for each oxide, which the added thickness mostly repeats.", "note": "This is one small glass. Its step scatters from glass to glass by 0.6 to 1.2 V, depending on the layer, so only the mean of many is a prediction. A state's shares are as our DFT code divides it among the atoms, and another division would give other shares.", "caution": "Some of these results are doubtful; see the notes after them.", "zero_of_the_shifts": "The blank only adds HfO₂ to HfO₂, which should shift nothing, yet its vacuum step lies 0.26 ± 0.05 V from that of the stack with no layer, for an unknown cause. So the zero of these shifts is unsure by about that much, and those from the blank were mostly more negative than the measured ones.", "threshold_shift_of_all_cells_V": {"mean": -0.479, "standard_error": 0.073, "cells": 128, "mean_from_the_stack_with_no_layer": -0.215}, "r2SCAN": {"vacuum_step_hafnia_less_silica_eV": -1.093, "slab_gap_eV": 4.562, "highest_filled_state_shares": {"O": 0.95, "Si": 0.0, "Hf": 0.04, "Dy": 0.0, "La": 0.0}, "lowest_empty_state_shares": {"O": 0.39, "Si": 0.0, "Hf": 0.61, "Dy": 0.0, "La": 0.0}, "threshold_shift_V": -0.246, "largest_force_left_eV_per_angstrom": 0.37, "dopants": {"Dy": {"effective_coordination_number": 5.43, "oxygen_bond_angstrom": 2.267, "share_of_its_oxygens_on_Si": 0.33, "share_of_its_oxygens_on_Hf": 0.67}, "La": {"effective_coordination_number": 5.41, "oxygen_bond_angstrom": 2.419, "share_of_its_oxygens_on_Si": 0.62, "share_of_its_oxygens_on_Hf": 0.48}}, "Si_O_Si_bridges": 40, "oxygens_on_one_Si": 16, "O_O_bonds": 0}, "structure_from_the_learned_potentials": {"cell_angstrom": [10.5, 10.5, 30.0], "elements": "O Si O O O O Si O O O Si O O O Si O O Si O Si O Si O O O Si O Si Si O Si Si O O O O Si O O O O O Si O O O O O Si Si Si Si O O O O O O O O Si O O Si Si Si O O Si O Si O Hf O O O Hf Hf Hf O O O Hf Hf O O O Hf Hf O O Hf O O O O Hf O O Hf Hf Hf O O O O O O Hf O Hf O O O O O Hf O Hf Hf O Hf O Hf O O O O O O Hf O Hf O O O O O Hf Hf O O O O Dy Dy O La O Dy O Dy O O O O O O La O O La O La", "tags": "10101111011001011011101010001011110111000010000100101010010000010110110022222221112212211212111112211222112221112121212121212121221122121211121111111111111111111111", "positions_angstrom": [[9.055, 0.922, 18.561], [9.276, 6.598, 9.097], [1.492, 10.391, 10.841], [2.996, 5.014, 5.38], [5.19, 1.989, 13.445], [9.691, 1.164, 10.17], [10.26, 6.084, 16.055], [7.715, 1.112, 11.793], [1.563, 6.036, 7.111], [8.577, 6.118, 10.51], [0.39, 1.007, 11.266], [9.256, 2.443, 7.665], [2.486, 1.594, 9.105], [8.942, 7.374, 18.768], [8.118, 1.306, 7.554], [8.069, 3.319, 10.41], [3.734, 7.01, 10.894], [5.619, 5.34, 8.651], [3.884, 0.643, 11.503], [2.938, 0.385, 10.198], [8.585, 5.891, 16.318], [3.418, 9.474, 7.634], [1.751, 2.448, 17.019], [8.483, 7.932, 8.579], [8.576, 9.073, 12.709], [4.455, 5.193, 6.083], [5.246, 6.572, 5.721], [1.819, 4.564, 6.448], [4.349, 0.667, 13.115], [4.248, 5.209, 7.741], [1.786, 4.082, 16.903], [0.976, 3.802, 10.535], [8.404, 9.262, 16.747], [10.237, 4.427, 11.342], [0.328, 7.123, 9.044], [6.091, 6.878, 12.427], [8.571, 0.145, 12.921], [2.132, 4.893, 10.759], [0.644, 3.569, 8.952], [4.739, 2.2, 7.797], [10.146, 8.079, 6.67], [4.772, 8.794, 7.058], [5.236, 9.055, 14.936], [6.522, 4.073, 8.132], [7.016, 1.912, 6.52], [3.622, 9.763, 9.237], [6.17, 6.789, 8.179], [5.294, 9.837, 13.492], [5.922, 2.996, 7.041], [5.887, 7.631, 6.806], [8.154, 1.698, 10.32], [8.675, 8.676, 7.153], [3.059, 0.464, 14.134], [8.685, 10.321, 7.202], [1.226, 2.401, 11.323], [0.257, 4.085, 6.344], [2.465, 3.141, 6.969], [1.813, 6.838, 12.804], [2.119, 8.528, 7.487], [7.323, 1.287, 8.968], [10.026, 3.853, 7.798], [3.101, 0.407, 6.901], [5.366, 3.873, 5.781], [5.036, 6.186, 11.491], [0.922, 7.451, 7.55], [8.652, 4.609, 11.213], [4.021, 5.289, 12.52], [9.201, 5.213, 8.198], [2.69, 6.05, 11.76], [5.599, 5.277, 10.26], [3.167, 1.871, 7.649], [7.318, 8.254, 6.316], [9.612, 2.45, 23.09], [8.257, 9.454, 24.551], [3.006, 5.95, 24.561], [8.257, 5.95, 24.552], [9.625, 5.949, 23.084], [6.955, 4.198, 24.19], [9.624, 9.451, 23.082], [6.535, 0.54, 18.853], [5.833, 2.507, 17.124], [6.613, 9.463, 20.839], [1.71, 7.7, 24.19], [6.962, 7.701, 24.182], [1.598, 5.8, 20.7], [8.198, 0.714, 22.6], [5.807, 2.452, 24.618], [8.084, 4.202, 20.46], [7.95, 7.796, 20.511], [2.948, 4.192, 22.609], [9.45, 4.347, 18.988], [1.702, 0.702, 24.198], [9.352, 6.033, 20.97], [5.956, 6.044, 17.16], [6.542, 7.997, 18.789], [8.166, 2.764, 15.904], [5.387, 5.953, 19.157], [0.554, 2.45, 24.62], [5.477, 4.198, 22.806], [5.249, 9.504, 19.386], [2.816, 4.209, 20.451], [4.372, 5.95, 23.088], [0.229, 4.198, 22.807], [5.817, 5.955, 24.61], [7.976, 0.718, 14.298], [1.286, 0.405, 19.256], [2.961, 7.702, 22.606], [5.476, 0.704, 22.806], [4.36, 2.452, 23.097], [1.634, 2.611, 20.568], [5.456, 2.461, 19.136], [9.342, 2.401, 20.901], [5.818, 9.449, 24.612], [1.605, 9.78, 16.269], [5.487, 7.702, 22.794], [5.268, 10.122, 16.193], [6.955, 0.703, 24.189], [6.864, 2.442, 20.581], [4.372, 9.452, 23.09], [2.73, 0.886, 20.472], [2.998, 2.453, 24.578], [2.76, 7.546, 20.538], [8.199, 4.191, 22.602], [7.067, 4.146, 16.725], [0.565, 5.954, 24.614], [1.101, 7.969, 19.61], [3.006, 9.453, 24.562], [4.148, 2.43, 20.903], [0.228, 0.705, 22.807], [2.947, 0.714, 22.611], [7.537, 7.548, 17.085], [6.827, 6.013, 20.562], [1.704, 4.197, 24.197], [8.249, 2.452, 24.569], [6.47, 7.947, 15.183], [0.239, 7.701, 22.797], [0.432, 6.823, 17.325], [8.212, 7.702, 22.596], [8.056, 0.701, 20.39], [0.128, 6.062, 19.262], [9.212, 9.466, 20.842], [0.564, 9.448, 24.613], [6.309, 4.501, 14.922], [10.309, 7.066, 14.775], [3.122, 0.756, 16.402], [7.434, 0.776, 16.666], [1.54, 4.509, 18.514], [4.47, 5.842, 14.944], [4.014, 0.747, 18.835], [0.163, 2.404, 18.958], [4.12, 5.932, 20.948], [7.13, 2.798, 13.763], [4.251, 4.216, 19.011], [3.1, 4.681, 16.24], [4.096, 7.674, 19.025], [3.853, 8.162, 14.929], [6.775, 4.206, 18.82], [0.457, 4.603, 16.046], [0.04, 9.338, 18.04], [3.766, 9.493, 20.885], [10.178, 0.612, 12.68], [8.095, 7.034, 13.474], [8.002, 4.637, 12.668], [1.651, 8.771, 14.18]]}, "structure_after_r2SCAN": {"cell_angstrom": [10.5, 10.5, 30.0], "elements": "O Si O O O O Si O O O Si O O O Si O O Si O Si O Si O O O Si O Si Si O Si Si O O O O Si O O O O O Si O O O O O Si Si Si Si O O O O O O O O Si O O Si Si Si O O Si O Si O Hf O O O Hf Hf Hf O O O Hf Hf O O O Hf Hf O O Hf O O O O Hf O O Hf Hf Hf O O O O O O Hf O Hf O O O O O Hf O Hf Hf O Hf O Hf O O O O O O Hf O Hf O O O O O Hf Hf O O O O Dy Dy O La O Dy O Dy O O O O O O La O O La O La", "tags": "10101111011001011011101010001011110111000010000100101010010000010110110022222221112212211212111112211222112221112121212121212121221122121211121111111111111111111111", "positions_angstrom": [[8.227, 1.042, 18.057], [9.276, 6.598, 9.097], [1.408, 10.434, 10.835], [2.996, 5.014, 5.38], [4.924, 2.162, 13.318], [9.692, 1.318, 10.158], [9.567, 6.232, 15.55], [7.636, 1.163, 11.7], [1.563, 6.036, 7.111], [8.573, 6.167, 10.498], [0.378, 1.129, 11.254], [9.256, 2.443, 7.665], [2.486, 1.594, 9.105], [8.136, 7.533, 18.276], [8.118, 1.306, 7.554], [7.992, 3.404, 10.429], [3.52, 7.148, 10.295], [5.619, 5.34, 8.651], [3.794, 0.706, 11.442], [2.879, 0.379, 10.165], [7.89, 6.165, 15.759], [3.418, 9.474, 7.634], [0.818, 2.544, 16.524], [8.483, 7.932, 8.579], [8.648, 9.252, 12.726], [4.455, 5.193, 6.083], [5.246, 6.572, 5.721], [1.819, 4.564, 6.448], [4.014, 0.876, 13.073], [4.248, 5.209, 7.741], [0.926, 4.161, 16.39], [0.956, 3.844, 10.526], [7.597, 9.387, 16.27], [10.19, 4.398, 11.353], [0.328, 7.123, 9.044], [5.967, 7.528, 11.642], [8.497, 0.324, 12.885], [2.097, 4.948, 10.644], [0.644, 3.569, 8.952], [4.739, 2.2, 7.797], [10.146, 8.079, 6.67], [4.772, 8.794, 7.058], [4.472, 9.08, 14.84], [6.522, 4.073, 8.132], [7.016, 1.912, 6.52], [3.622, 9.763, 9.237], [6.17, 6.789, 8.179], [4.872, 10.068, 13.625], [5.922, 2.996, 7.041], [5.887, 7.631, 6.806], [8.135, 1.79, 10.284], [8.675, 8.676, 7.153], [2.62, 0.761, 13.924], [8.685, 10.321, 7.202], [1.285, 2.467, 11.323], [0.257, 4.085, 6.344], [2.465, 3.141, 6.969], [1.446, 7.185, 12.161], [2.119, 8.528, 7.487], [7.323, 1.287, 8.968], [10.026, 3.853, 7.798], [3.101, 0.407, 6.901], [5.366, 3.873, 5.781], [4.853, 6.584, 11.09], [0.922, 7.451, 7.55], [8.624, 4.688, 11.225], [3.861, 5.916, 12.283], [9.201, 5.213, 8.198], [2.494, 6.365, 11.336], [5.463, 5.315, 10.238], [3.167, 1.871, 7.649], [7.318, 8.254, 6.316], [8.746, 2.627, 22.538], [7.391, 9.631, 23.999], [2.14, 6.127, 24.008], [7.39, 6.126, 24.0], [8.758, 6.126, 22.531], [6.089, 4.374, 23.637], [8.758, 9.628, 22.53], [5.708, 0.75, 18.341], [5.214, 2.706, 16.65], [5.762, 9.644, 20.202], [0.844, 7.876, 23.638], [6.096, 7.877, 23.63], [0.777, 5.962, 20.147], [7.332, 0.891, 22.048], [4.941, 2.629, 24.066], [7.258, 4.371, 19.948], [7.083, 7.993, 19.988], [2.082, 4.369, 22.057], [8.523, 4.527, 18.354], [0.836, 0.879, 23.645], [8.53, 6.148, 20.429], [5.217, 6.133, 16.736], [5.696, 8.079, 18.321], [7.651, 2.972, 15.663], [4.569, 6.119, 18.714], [-0.312, 2.627, 24.068], [4.611, 4.374, 22.253], [4.393, 9.67, 18.645], [1.961, 4.365, 19.896], [3.506, 6.127, 22.536], [-0.638, 4.374, 22.255], [4.95, 6.132, 24.058], [7.789, 0.943, 14.167], [0.508, 0.586, 18.631], [2.095, 7.879, 22.054], [4.61, 0.881, 22.254], [3.494, 2.628, 22.545], [0.782, 2.762, 20.011], [4.644, 2.647, 18.618], [8.501, 2.595, 20.347], [4.952, 9.625, 24.06], [0.728, 9.9, 15.745], [4.621, 7.878, 22.242], [4.431, 9.891, 16.287], [6.089, 0.88, 23.637], [6.017, 2.598, 20.091], [3.506, 9.629, 22.538], [1.908, 1.056, 19.912], [2.132, 2.63, 24.026], [1.931, 7.731, 19.975], [7.333, 4.368, 22.049], [6.474, 4.332, 16.389], [-0.301, 6.13, 24.062], [0.234, 8.13, 19.131], [2.14, 9.63, 24.01], [3.296, 2.604, 20.363], [-0.638, 0.881, 22.254], [2.081, 0.891, 22.059], [6.762, 7.687, 16.657], [5.996, 6.198, 20.118], [0.838, 4.374, 23.644], [7.383, 2.629, 24.017], [5.688, 7.94, 14.842], [-0.627, 7.878, 22.245], [-0.306, 6.962, 16.837], [7.346, 7.879, 22.044], [7.171, 0.848, 19.877], [-0.698, 6.211, 18.748], [8.372, 9.642, 20.327], [-0.302, 9.624, 24.061], [5.799, 4.662, 14.552], [9.794, 7.111, 14.23], [2.191, 0.862, 16.092], [6.798, 0.983, 16.29], [0.674, 4.62, 17.987], [3.834, 5.914, 14.729], [3.178, 0.995, 18.264], [-0.697, 2.565, 18.413], [3.275, 6.105, 20.412], [6.854, 3.007, 13.527], [3.395, 4.385, 18.462], [2.255, 4.671, 15.699], [3.229, 7.798, 18.436], [3.104, 8.257, 14.579], [5.893, 4.397, 18.422], [-0.375, 4.704, 15.541], [-0.772, 9.474, 17.516], [2.942, 9.67, 20.26], [10.119, 0.794, 12.663], [7.56, 7.29, 13.187], [7.867, 4.842, 12.615], [0.882, 8.913, 13.63]]}, "notes_on_the_results": {"known_limit": "Where our DFT code holds a lanthanide's 4f shell in the core, it uses pslibrary's PAW files with an added f projector. That projector was set by agreement with VASP, so a repeat in VASP isn't wholly independent. "}, "run_times": ["melt and quench of 2 cells with the learned potential PET-MAD, 64 runs (164 atoms): 2,774 to 5,912 s each on 4 vCPUs (AMD EPYC, Intel Xeon).", "r²SCAN relaxation in our DFT code, 128 runs (164 atoms): 111 to 2,070 s each on 16 vCPUs (AMD EPYC, Intel Xeon).", "HSE06 single point in our DFT code, 4 runs (164 atoms): 469 to 1,177 s each on 16 vCPUs (AMD EPYC, Intel Xeon)."]}